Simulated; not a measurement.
{"formula": "MgGeIrO6", "space_group": "P-31c", "property": "infrared spectrum", "method": {"name": "r²SCAN, from the harmonic vibrations at Γ and the Born charges, with those charges from Berry phases, and with the electronic permittivity in HSE06", "program": "dft", "known_error": "In our tests of r²SCAN on 200 measured infrared and Raman lines of 41 crystals, half of the frequencies were within 1.6% and nine in ten within 7%, soft ones worst, but no intensity was compared with a measurement; none of those tests was on a magnet."}, "notes": ["In our tests HSE06's electronic permittivity was 5% below the measured one in MnO, and 7 to 25% below PBEsol+U's in four oxides.", "By symmetry, the optical modes are 3A1g + 8Eg, seen in Raman spectra alone; 5A2u + 9Eu, seen in infrared spectra alone; and 4A1u + 5A2g, seen in neither.", "Only a few kinds of bond are examined in naming a mode's motion, so it may also stretch others.", "The magnetic order has less symmetry than the atoms, and the modes are averaged over its domains, so any splitting that it causes is left out.", "The lines are at their harmonic, transverse frequencies. Stability away from Γ wasn't calculated. Intensities are areas, averaged over directions and for a mole of the formula as it's written. A relative one has the largest as 100, and is null where symmetry forbids the line. Brackets give the direction of the field that is absorbed. Only the main shares of the kinetic energy are given.", "The values leave out spin–orbit coupling.", "The remaining notes are on the crystal's structure and ground state.", "The magnetic orders were compared without spin–orbit coupling, which is strong on Ir, and can change which is lowest.", "r²SCAN can choose the wrong magnetic order, or give one to a crystal that really has none."], "caution": "The crystal's structure or ground state is in some doubt; see the notes after the results.", "structure": {"cell": {"a": 4.978, "c": 8.902}, "sites": [["Mg", "2b", 0, 0, 0], ["Ge", "2c", "1/3", "2/3", 0.25], ["Ir", "2d", "2/3", "1/3", 0.25], ["O", "12i", 0.0056, 0.3561, 0.1352]], "relaxed_in": "r²SCAN", "starting_structure": "a calculated one from the Alexandria database"}, "values": {"infrared_active_lines": 14, "strongest_line_cm-1": 519, "its_intensity_km_per_mol": 4028, "total_intensity_km_per_mol": 9161, "highest_polar_longitudinal_frequency_cm-1": 720, "lines": [{"frequency_cm-1": 80, "symmetry": "Eg", "relative_intensity": null, "raman_active": true, "kinetic_energy": "Ir 55%, O 23%, Ge 22%"}, {"frequency_cm-1": 112, "symmetry": "A2g", "relative_intensity": null, "raman_active": false, "kinetic_energy": "Ir 86%"}, {"frequency_cm-1": 138, "symmetry": "A2u (∥ c)", "relative_intensity": 1, "raman_active": false, "kinetic_energy": "Ge 64%, Ir 32%"}, {"frequency_cm-1": 148, "symmetry": "A2g", "relative_intensity": null, "raman_active": false, "kinetic_energy": "Ge 89%"}, {"frequency_cm-1": 228, "symmetry": "Eu (⊥ c)", "relative_intensity": 10, "raman_active": false, "kinetic_energy": "Mg 64%, O 34%"}, {"frequency_cm-1": 254, "symmetry": "A2u (∥ c)", "relative_intensity": 12, "raman_active": false, "kinetic_energy": "Mg 72%, O 27%"}, {"frequency_cm-1": 265, "symmetry": "Eu (⊥ c)", "relative_intensity": 0, "raman_active": false, "kinetic_energy": "Mg 47%, Ge 29%, O 23%"}, {"frequency_cm-1": 269, "symmetry": "Eu (⊥ c)", "relative_intensity": 6, "raman_active": false, "kinetic_energy": "Mg 63%, O 25%"}, {"frequency_cm-1": 288, "symmetry": "Eg", "relative_intensity": null, "raman_active": true, "kinetic_energy": "Ge 49%, O 38%"}, {"frequency_cm-1": 307, "symmetry": "A2u (∥ c)", "relative_intensity": 1, "raman_active": false, "kinetic_energy": "O 70%, Mg 20%"}, {"frequency_cm-1": 311, "symmetry": "Eu (⊥ c)", "relative_intensity": 37, "raman_active": false, "kinetic_energy": "O 44%, Ge 40%"}, {"frequency_cm-1": 313, "symmetry": "A1u", "relative_intensity": null, "raman_active": false, "kinetic_energy": "Mg 90%"}, {"frequency_cm-1": 317, "symmetry": "Eg", "relative_intensity": null, "raman_active": true, "kinetic_energy": "O 74%, Ge 22%"}, {"frequency_cm-1": 325, "symmetry": "A2g", "relative_intensity": null, "raman_active": false, "kinetic_energy": "O 95%"}, {"frequency_cm-1": 351, "symmetry": "Eu (⊥ c)", "relative_intensity": 22, "raman_active": false, "kinetic_energy": "O 68%, Ir 21%"}, {"frequency_cm-1": 364, "symmetry": "Eg", "relative_intensity": null, "raman_active": true, "kinetic_energy": "O 82%, Ir 18%"}, {"frequency_cm-1": 388, "symmetry": "A1u", "relative_intensity": null, "raman_active": false, "kinetic_energy": "O 92%"}, {"frequency_cm-1": 411, "symmetry": "A1g", "relative_intensity": null, "raman_active": true, "kinetic_energy": "O 100%"}, {"frequency_cm-1": 483, "symmetry": "Eg", "relative_intensity": null, "raman_active": true, "kinetic_energy": "O 99%", "motion": "stretches Ge–O"}, {"frequency_cm-1": 487, "symmetry": "Eu (⊥ c)", "relative_intensity": 6, "raman_active": false, "kinetic_energy": "O 98%", "motion": "stretches Ge–O"}, {"frequency_cm-1": 519, "symmetry": "Eu (⊥ c)", "relative_intensity": 100, "raman_active": false, "kinetic_energy": "O 90%", "motion": "stretches Ge–O and Ir–O"}, {"frequency_cm-1": 521, "symmetry": "A2g", "relative_intensity": null, "raman_active": false, "kinetic_energy": "O 94%", "motion": "stretches Ge–O"}, {"frequency_cm-1": 525, "symmetry": "A2u (∥ c)", "relative_intensity": 3, "raman_active": false, "kinetic_energy": "O 89%", "motion": "stretches Ge–O"}, {"frequency_cm-1": 537, "symmetry": "Eg", "relative_intensity": null, "raman_active": true, "kinetic_energy": "O 92%", "motion": "stretches Ge–O and Ir–O"}, {"frequency_cm-1": 604, "symmetry": "Eg", "relative_intensity": null, "raman_active": true, "kinetic_energy": "O 99%", "motion": "stretches Ir–O"}, {"frequency_cm-1": 617, "symmetry": "Eu (⊥ c)", "relative_intensity": 0, "raman_active": false, "kinetic_energy": "O 99%", "motion": "stretches Ir–O"}, {"frequency_cm-1": 634, "symmetry": "A1g", "relative_intensity": null, "raman_active": true, "kinetic_energy": "O 100%", "motion": "stretches Ge–O"}, {"frequency_cm-1": 636, "symmetry": "A2u (∥ c)", "relative_intensity": 22, "raman_active": false, "kinetic_energy": "O 87%", "motion": "stretches Ir–O"}, {"frequency_cm-1": 639, "symmetry": "A1u", "relative_intensity": null, "raman_active": false, "kinetic_energy": "O 98%", "motion": "stretches Ge–O"}, {"frequency_cm-1": 657, "symmetry": "Eg", "relative_intensity": null, "raman_active": true, "kinetic_energy": "O 94%", "motion": "stretches Ir–O and Ge–O"}, {"frequency_cm-1": 674, "symmetry": "Eu (⊥ c)", "relative_intensity": 7, "raman_active": false, "kinetic_energy": "O 95%", "motion": "stretches Ir–O and Ge–O"}, {"frequency_cm-1": 710, "symmetry": "A1u", "relative_intensity": null, "raman_active": false, "kinetic_energy": "O 99%", "motion": "stretches Ir–O"}, {"frequency_cm-1": 720, "symmetry": "A2g", "relative_intensity": null, "raman_active": false, "kinetic_energy": "O 86%", "motion": "stretches Ir–O"}, {"frequency_cm-1": 724, "symmetry": "A1g", "relative_intensity": null, "raman_active": true, "kinetic_energy": "O 100%", "motion": "stretches Ir–O"}]}, "ground_state": {"method": "r²SCAN", "program": "dft", "energy_above_hull_meV_per_atom": 70, "magnetic_order": "antiferromagnetic", "kind_of_order_is_decided_in_this_method": false}, "notes_on_the_results": {"notes": ["The Born charges, as means over directions and each element's atoms, are 2.61 for Mg, 4.41 for Ge, 5.79 for Ir and −2.13 for O. A line's dipole needn't follow from the mean Born charges, since their principal values run from 2.20 to 3.42 for Mg, from 0.61 to 6.31 for Ge, from 4.41 to 6.48 for Ir and from −3.81 to −1.03 for O.", "The remaining notes are on the crystal's structure and ground state.", "The magnetic order is undecided, since the states that were compared may fill their orbitals differently.", "Without a U, the gap in r²SCAN of a compound with moments on an open d shell can be several times too narrow."]}, "run_times": {"this_property": ["r²SCAN finite-difference Γ-point phonons with their ground state (36 atoms, 108 k-points, spin-polarised): 23 min on 16 vCPUs (Intel Xeon).", "r²SCAN single point with Berry-phase polarisation, 28 runs (36 atoms, 200 k-points, spin-polarised): 56 s to 5.0 min each on 16 vCPUs, summing to 97 min.", "HSE06 single point (36 atoms, 24 k-points, spin-polarised): 90 s on 16 vCPUs (Intel Xeon).", "HSE06 DFPT permittivity and Born charges with their ground state (36 atoms, 24 k-points, further k-points of its own for the field's response, spin-polarised): 28 min on 32 vCPUs (Intel Xeon).", "Together these used 47 vCPU-hours."]}}